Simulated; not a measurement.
{"formula": "Y3GaOS", "space_group": "P2_1/m", "property": "plasma frequency and Fermi velocity", "method": {"name": "r²SCAN", "program": "The DFT code and BoltzTraP2 26.3.1", "known_error": "In our tests on 28 metals, its plasma frequencies missed the measured ones by 13% in the median and were mostly too high, most of all in the magnets Fe and FeSn, at 1.7 and 2.6 times the measured."}, "notes": ["BoltzTraP2 interpolated the bands from 546 irreducible k-points. The sums over the Fermi surface are at 300 K, without spin–orbit coupling. The plasma frequency is Drude's, unscreened. All electrons are taken to have one mean free path λ, which isn't calculated. Correlations that make electrons heavier are left out."], "structure": {"cell": {"a": 8.464, "b": 3.845, "c": 8.648, "beta": 102.25}, "sites": [["Y", "2e", 0.084, 0.25, 0.327], ["Y", "2e", 0.3295, 0.25, 0.9903], ["Y", "2e", 0.6074, 0.25, 0.3575], ["Ga", "2e", 0.6727, 0.25, 0.7144], ["O", "2e", 0.5948, 0.25, 0.097], ["S", "2e", 0.1501, 0.25, 0.6589]], "relaxed_in": "r²SCAN", "starting_structure": "a calculated one from the Alexandria database"}, "values": {"plasma_frequency_eV": 2.45, "rms_fermi_velocity_1e5_m_per_s": 4.12, "resistivity_times_mean_free_path_1e-16_ohm_m2": 35.0, "lowest_plasma_frequency_eV": 1.56, "highest_plasma_frequency_eV": 2.93, "resistivity_times_mean_free_path_along_best_axis_1e-16_ohm_m2": 27.7, "resistivity_times_mean_free_path_along_worst_axis_1e-16_ohm_m2": 74.2}, "ground_state": {"method": "r²SCAN", "program": "dft", "energy_above_hull_meV_per_atom": 88, "magnetic_order": "none"}, "notes_on_the_results": {"notes": ["The plasma frequency is 2.93 eV along b, 2.64 at 2° from [101] and 1.56 along [10−1], with a root mean square of 2.45. On their own k-mesh, these sums have 0.31 states per eV and atom at the Fermi level.", "The resistivity times λ is 74.2 × 10⁻¹⁶ Ω m² along [10−1] and 27.7 across that direction, with a harmonic mean of 35.0."]}, "run_times": {"this_property": ["r²SCAN single point with band energies, 5 runs (12 atoms, 150 k-points): from 11 s (bands at 88 k-points) to 39 s (bands at 546 k-points) on 16 vCPUs, summing to 2.6 min.", "BoltzTraP2, band interpolation and Boltzmann transport, 3 runs (12 atoms, 4 bands): from 2 s (88 irreducible k-points) to 3 s (546 irreducible k-points) on 4 vCPUs (AMD EPYC), summing to 8 s.", "Together these used 43 vCPU-minutes."]}}